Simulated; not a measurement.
{"formula": "Rb5TcO4F2", "space_group": "Amm2", "property": "Bader charges", "method": {"name": "r²SCAN, with Bader's analysis of the density", "program": "our DFT code", "known_error": "In our tests on over 100 crystals, our DFT code's and VASP's mean charges of an element differed by 0.01 e in the median, and by about 0.3 e at most, in perchlorates, where our DFT code's match a calculation with all the electrons."}, "notes": ["A Bader charge is not an oxidation state: in a salt it's usually smaller, and in an alloy it also counts how the atoms share the space.", "Our own script averages the atoms' charges, and gives any maximum of the density on a bond between two like atoms of a non-metal or metalloid to those atoms.", "The remaining notes are on the crystal's structure and ground state.", "r²SCAN can choose the wrong magnetic order, or give one to a crystal that really has none."], "caution": "The crystal's structure or ground state is in some doubt; see the notes after the results.", "structure": {"cell": {"a": 8.082, "b": 10.035, "c": 6.61}, "sites": [["Rb", "2a", 0, 0, 0], ["Rb", "8f", 0.2621, 0.1856, 0.4858], ["Tc", "2b", 0.5, 0, -0.0106], ["O", "4c", 0.316, 0, 0.151], ["O", "4e", 0.5, 0.1434, 0.8161], ["F", "4d", 0, 0.22, 0.7461]], "relaxed_in": "r²SCAN", "starting_structure": "a calculated one from the Alexandria database"}, "values": {"mean_charges_e": {"Rb": 0.86, "Tc": 2.08, "O": -1.16, "F": -0.88}, "mean_basin_volumes_Å3": {"Rb": 26.5, "Tc": 13.9, "O": 19.2, "F": 18.6}}, "ground_state": {"method": "r²SCAN", "program": "our DFT code", "energy_above_hull_meV_per_atom": 20, "magnetic_order": "antiferromagnetic"}, "notes_on_the_results": {"notes": ["The basins leave out 3% of the cell, where the density is under 0.001 electrons per bohr³.", "The remaining notes are on the crystal's structure and ground state.", "Without a U, the gap in r²SCAN of a compound with moments on an open d shell can be several times too narrow."]}, "run_times": {"this_property": ["Our DFT code, r²SCAN single point with Bader charges (24 atoms, 90 k-points, spin-polarised): 90 s on 16 vCPUs (Intel Xeon)."]}}